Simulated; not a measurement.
{"formula": "Sr2Pd6BP", "space_group": "R-3m", "property": "plasma frequency and Fermi velocity", "method": {"name": "r²SCAN", "program": "The DFT code and BoltzTraP2 26.3.1", "known_error": "In our tests on 28 metals, its plasma frequencies missed the measured ones by 13% in the median and were mostly too high, most of all in the magnets Fe and FeSn, at 1.7 and 2.6 times the measured."}, "notes": ["BoltzTraP2 interpolated the bands from 1024 irreducible k-points. The sums over the Fermi surface are at 300 K, without spin–orbit coupling. The plasma frequency is Drude's, unscreened. All electrons are taken to have one mean free path λ, which isn't calculated. Correlations that make electrons heavier are left out."], "structure": {"cell": {"a": 5.955, "c": 17.533}, "sites": [["Sr", "6c", 0, 0, 0.223], ["Pd", "18h", 0.1568, 0.8432, 0.605], ["B", "3a", 0, 0, 0], ["P", "3b", 0, 0, 0.5]], "relaxed_in": "r²SCAN", "starting_structure": "a calculated one from the Alexandria database"}, "values": {"plasma_frequency_eV": 2.87, "rms_fermi_velocity_1e5_m_per_s": 3.49, "resistivity_times_mean_free_path_1e-16_ohm_m2": 22.7, "lowest_plasma_frequency_eV": 2.67, "highest_plasma_frequency_eV": 3.23, "resistivity_times_mean_free_path_along_best_axis_1e-16_ohm_m2": 18.0, "resistivity_times_mean_free_path_along_worst_axis_1e-16_ohm_m2": 26.1}, "ground_state": {"method": "r²SCAN", "program": "dft", "energy_above_hull_meV_per_atom": 42, "magnetic_order": "none"}, "notes_on_the_results": {"notes": ["The plasma frequency is 2.67 eV in the ab plane and 3.23 along c, with a root mean square of 2.87. On their own k-mesh, these sums have 0.47 states per eV and atom at the Fermi level.", "The resistivity times λ is 26.1 × 10⁻¹⁶ Ω m² in the ab plane and 18.0 along c, with a harmonic mean of 22.7."]}, "run_times": {"this_property": ["r²SCAN single point with band energies (10 atoms, 320 k-points, bands at 55 k-points): 17 s on 4 vCPUs (AMD EPYC).", "r²SCAN single point with band energies, 6 runs (10 atoms, 320 k-points): from 11 s (bands at 146 k-points) to 25 s (bands at 1,024 k-points) on 16 vCPUs (AMD EPYC), summing to 1.8 min.", "BoltzTraP2, band interpolation and Boltzmann transport, 4 runs (10 atoms, 4 bands): from 3 s (55 irreducible k-points) to 6 s (1,024 irreducible k-points) on 4 vCPUs (AMD EPYC), summing to 15 s.", "Together these used 30 vCPU-minutes."]}}